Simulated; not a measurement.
{"formula": "La5Sn4", "space_group": "C2/m", "property": "Mössbauer parameters", "of": {"nucleus": "119Sn"}, "method": {"name": "r²SCAN", "program": "dft", "known_error": "In our tests its isomer shifts missed 27 measured ones by 0.12 mm/s on average, and its splittings were typically a quarter off, and too large for tin(II)."}, "notes": ["The parameters are for atoms at rest. Velocities are for the γ ray of 23.87 keV. The splitting has the sign of eQVzz, for the excited level's tabulated quadrupole moment Q of −132 mb (Stone, IAEA, INDC(NDS)-0833, 2021). A site's number counts its element's sites in the structure's order.", "The hyperfine field rests on the calculated magnetic order, leaves out its orbital and dipolar parts, and isn't given as a value. At Sb in Pd₂MnSb it was 15% too large (Phys. Rev. C 13, OSTI 7362589).", "The isomer shift is against CaSnO₃ or SnO₂, from the density at the nucleus by a straight line that is fitted to the measured shifts of 27 sites. How well it ranks similar crystals hasn't been tested.", "Spin–orbit coupling is left out, which can move the gradients at and beside Sn. In our tests it moved some heavy elements' by next to nothing, and Bi's in Bi₂Se₃ by over half.", "The gradients are those of the magnetic state, whose order, uneven filling of the orbitals or slight distortion can give a site a gradient or an asymmetry that the structure's symmetry forbids."], "caution": "The crystal's structure or ground state is in some doubt; see the notes after the results.", "structure": {"cell": {"a": 11.969, "b": 4.854, "c": 11.142, "beta": 113.51}, "sites": [["La", "2a", 0, 0, 0], ["La", "4i", 0.0921, 0, 0.3901], ["La", "4i", 0.2507, 0, 0.8339], ["Sn", "4i", 0.3655, 0, 0.3878], ["Sn", "4i", 0.4492, 0, 0.1641]], "relaxed_in": "r²SCAN", "starting_structure": "a calculated one from the Alexandria database"}, "values": {"sites": {"Sn1": {"isomer_shift_mm_per_s": 1.98, "quadrupole_splitting_mm_per_s": 1.23, "Vzz_1e21_V_per_m2": -14.7, "asymmetry": 0.26, "Vzz_axis": "along b", "contact_hyperfine_field_T": null}, "Sn2": {"isomer_shift_mm_per_s": 1.92, "quadrupole_splitting_mm_per_s": -1.42, "Vzz_1e21_V_per_m2": 15.7, "asymmetry": 0.75, "Vzz_axis": "towards a neighbouring Sn", "contact_hyperfine_field_T": null}}, "mean_isomer_shift_mm_per_s": 1.95}, "ground_state": {"method": "r²SCAN", "program": "dft", "energy_above_hull_meV_per_atom": 66, "magnetic_order": "ferromagnetic", "kind_of_order_is_decided_in_this_method": false}, "notes_on_the_results": {"notes": ["At Sn1 the calculation gives a contact hyperfine field of +0.4 T, counted as positive along the crystal's net spin moment.", "At Sn2 the calculation gives a contact hyperfine field of −1.2 T, counted as positive along the crystal's net spin moment.", "By Löwdin's projections, Sn1's valence shell holds 1.39 s and 2.96 p electrons, of which the p orbital along the axis of Vzz holds 1.11 electrons, and the two across it 0.92 each on average; Sn2's valence shell holds 1.37 s and 3.04 p electrons, of which the p orbital along the axis of Vzz holds 0.86 electrons, and the two across it 1.09 each on average. These counts move charge from anions to cations, so they compare only between sites with like neighbours, and to about 0.03 electron. In our tests such counts followed large changes of a gradient, but not always those of about 10%. In a few test crystals an s electron was worth about +3.6 mm/s of shift, and a p electron −0.4.", "The remaining notes are on the crystal's structure and ground state.", "The crystal lies 66 meV per atom above another structure of this formula, a measured one (COD 1523631) in space group Pnma.", "The magnetic order is undecided, since the lowest states are too close to rank with confidence. DFT often gives a metal weak moments that the real one lacks, so this one's may not be real."]}, "run_times": {"this_property": ["r²SCAN single point with electric field gradients, 2 runs (9 atoms, spin-polarised): 2.9 min (675 k-points) and 4.5 min (1,512 k-points) on 16 vCPUs (Intel Xeon).", "r²SCAN single point (9 atoms, 320 k-points, spin-polarised): 1.7 min on 16 vCPUs (Intel Xeon).", "Together these used 2.4 vCPU-hours."]}}